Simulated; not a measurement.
{"material": "amorphous SiO₂/largely crystalline HfO₂ with an oxide layer of 50% Hg and 50% Zr", "family": "dipole layers between amorphous silica and largely crystalline hafnia", "design": {"dopant": "Zr", "codopant": "Hg", "share": 50}, "added_cations_1e14_per_cm2": {"Hg": 3.63, "Zr": 3.63}, "method": "Learned potentials made this structure. NEP89 quenched the two films, and PET-MAD relaxed them, and then, with every mass set to 25 u, melted the middle of the stack at 5000 K, held it at 3200 K for 4.5 ps, cooled it to 1400 K in 9 ps and then to 100 K, and relaxed it. r²SCAN at 500 eV (PAW, Γ point, dipole correction) then relaxed it for up to 12 steps, towards 0.12 eV/Å. Atoms tagged 0 stayed where the potentials put them, and those tagged 2 moved as one body. The undoped stacks' and crystalline oxides' values were calculated beforehand in the DFT code, with the same PAW files. A threshold shift is the vacuum step of a blank, which is the same stack with a layer of HfO₂, less this stack's.", "check_against_measurements": "This method missed its check: for six elements, differences between mean shifts were 0.32 V off, where 0.25 was allowed and predicting no change gives 0.44. That supports a large change's direction, and not its size. The other quantities are unchecked. No measured shift was compared for Hg. No measured shift was compared for Zr.", "limits": "There is no silicon channel, gate metal or fixed charge, and the layer was put at the interface by hand. The potentials have no explicit long-range electrostatics. PET-MAD's energies favour large dipoles more than r²SCAN's do, so it probably exaggerates differences between layers. The slab's free faces can set its gap. The melt's height is fixed by an assumed volume for each oxide, which the added thickness mostly repeats.", "note": "This is one small glass. Its step scatters from glass to glass by 0.6 to 1.2 V, depending on the layer, so only the mean of many is a prediction. A state's shares are as the DFT code divides it among the atoms, and another division would give other shares.", "zero_of_the_shifts": "The blank only adds HfO₂ to HfO₂, which should shift nothing, yet its vacuum step lies 0.26 ± 0.05 V from that of the stack with no layer, for an unknown cause. So the zero of these shifts is unsure by about that much, and those from the blank were mostly more negative than the measured ones.", "r2SCAN": {"vacuum_step_hafnia_less_silica_eV": -1.217, "slab_gap_eV": 1.719, "highest_filled_state_shares": {"Si": 0.0, "O": 0.95, "Hf": 0.04, "Zr": 0.0, "Hg": 0.0}, "lowest_empty_state_shares": {"Si": 0.03, "O": 0.5, "Hf": 0.01, "Zr": 0.01, "Hg": 0.45}, "threshold_shift_V": -0.925, "largest_force_left_eV_per_angstrom": 1.794, "dopants": {"Hg": {"effective_coordination_number": 2.47, "oxygen_bond_angstrom": 2.123, "share_of_its_oxygens_on_Si": 0.44, "share_of_its_oxygens_on_Hf": 0.44}, "Zr": {"effective_coordination_number": 5.44, "oxygen_bond_angstrom": 2.085, "share_of_its_oxygens_on_Si": 0.37, "share_of_its_oxygens_on_Hf": 0.58}}, "Si_O_Si_bridges": 41, "oxygens_on_one_Si": 14, "O_O_bonds": 0}, "structure_from_the_learned_potentials": {"cell_angstrom": [10.5, 10.5, 29.0], "elements": "Si Si O O O Si O Si Si O O Si O O Si O O O O O O Si O O Si Si Si Si O O O Si O O O O Si O Si O O O O O Si O O O Si O O Si O Si O O Si O O O Si O Si O O O O O Si O Si O Hf O Hf O O O O O O O O O Hf Hf Hf Hf O O O O O O O Hf Hf Hf O O O O O Hf Hf O O O O Hf O Hf O O O Hf O Hf Hf O Hf O O Hf O O O O Hf Hf Hf O Hf O O O O O Hf O Hf O O O Zr O Hg O O Zr O Hg Hg Zr O O O O Hg Zr O O O O", "tags": "11010011101110000100101101000010011000100000001101111100010111110011101111111111112121212122211211222122222122221212212212121221212111212111122211111111111111111111", "positions_angstrom": [[9.162, 6.899, 11.701], [5.702, 7.52, 9.399], [6.332, 1.3, 5.104], [0.884, 2.679, 18.213], [5.314, 8.679, 8.311], [4.929, 1.329, 5.958], [3.494, 8.728, 11.797], [8.528, 4.393, 10.401], [2.2, 2.182, 12.454], [9.841, 3.925, 6.831], [7.52, 3.744, 11.459], [5.565, 0.226, 14.121], [8.292, 6.544, 13.021], [1.359, 10.039, 5.35], [8.41, 9.022, 7.298], [3.289, 8.158, 5.531], [5.456, 6.79, 6.327], [8.572, 6.038, 10.476], [3.045, 9.826, 7.543], [9.927, 9.384, 6.869], [4.438, 6.545, 9.875], [8.284, 3.799, 7.293], [5.128, 0.204, 12.544], [1.999, 3.064, 11.106], [10.483, 0.13, 5.996], [0.884, 6.322, 13.518], [7.74, 1.018, 5.878], [6.879, 6.454, 7.022], [4.402, 2.863, 6.038], [0.426, 1.409, 6.866], [2.684, 0.741, 11.922], [3.821, 6.833, 6.31], [3.861, 0.31, 5.267], [3.633, 0.171, 17.736], [10.205, 5.977, 14.688], [8.003, 7.577, 6.693], [0.567, 2.962, 7.257], [3.082, 6.84, 7.788], [1.043, 3.869, 10.122], [7.867, 2.301, 6.865], [8.279, 9.181, 8.89], [9.19, 0.723, 5.124], [6.716, 6.516, 8.641], [3.444, 5.372, 5.683], [4.472, 10.071, 8.317], [1.948, 3.514, 6.683], [10.1, 4.114, 10.805], [4.266, 10.466, 9.901], [2.856, 9.693, 5.913], [0.205, 6.593, 12.082], [8.052, 4.284, 14.387], [3.313, 5.746, 8.959], [9.011, 8.454, 11.332], [8.55, 5.797, 14.461], [8.104, 3.951, 8.884], [0.556, 2.949, 8.875], [3.469, 4.04, 6.633], [0.855, 2.159, 13.35], [7.447, 10.14, 6.66], [4.299, 5.339, 17.992], [3.09, 10.429, 16.19], [3.32, 2.93, 13.386], [2.896, 4.178, 14.364], [7.708, 7.707, 18.338], [3.98, 4.497, 8.138], [5.157, 0.792, 7.491], [1.954, 5.202, 9.673], [6.481, 8.297, 10.596], [3.917, 10.246, 11.529], [7.414, 4.981, 6.597], [7.874, 9.226, 10.464], [7.787, 0.227, 11.0], [7.672, 6.319, 19.802], [9.658, 8.575, 16.346], [7.508, 1.255, 19.677], [4.236, 4.978, 14.689], [0.604, 10.325, 18.336], [9.421, 5.278, 20.121], [5.966, 7.85, 20.25], [6.272, 1.606, 14.558], [2.465, 0.1, 20.047], [9.386, 2.562, 20.125], [2.375, 9.537, 23.888], [5.842, 5.341, 19.982], [2.373, 2.853, 22.362], [2.338, 4.373, 17.748], [5.872, 8.102, 22.368], [9.418, 9.071, 18.467], [4.123, 6.698, 21.882], [5.838, 2.616, 20.168], [9.374, 9.533, 23.892], [7.623, 9.22, 22.075], [2.372, 1.477, 23.834], [9.459, 7.854, 20.199], [7.613, 9.979, 17.523], [4.125, 0.188, 23.459], [2.324, 9.151, 18.686], [1.003, 7.52, 16.125], [2.374, 6.727, 23.837], [0.623, 9.22, 22.072], [0.626, 6.699, 21.881], [9.088, 0.053, 19.797], [0.623, 3.97, 22.069], [5.873, 2.854, 22.362], [7.624, 0.186, 23.46], [2.371, 4.285, 23.889], [7.622, 6.7, 21.881], [0.38, 5.179, 18.066], [4.122, 1.449, 21.878], [7.624, 5.437, 23.461], [0.626, 1.448, 21.876], [9.374, 2.853, 22.362], [2.38, 5.318, 19.662], [5.875, 4.282, 23.891], [5.779, 0.143, 19.523], [4.123, 5.437, 23.463], [7.625, 1.449, 21.877], [5.976, 8.897, 18.494], [0.624, 5.436, 23.46], [9.374, 6.724, 23.835], [0.709, 1.351, 19.712], [4.124, 3.971, 22.074], [2.298, 7.81, 20.29], [9.374, 8.103, 22.366], [1.825, 0.821, 15.764], [4.127, 9.223, 22.071], [9.374, 1.473, 23.831], [0.706, 7.805, 18.268], [2.375, 8.103, 22.365], [4.0, 1.456, 19.632], [0.624, 0.188, 23.458], [4.093, 8.07, 18.54], [4.112, 6.449, 19.748], [7.695, 4.921, 18.306], [5.873, 9.531, 23.896], [2.213, 6.072, 16.6], [9.374, 4.283, 23.889], [2.364, 2.545, 20.327], [5.806, 3.931, 18.37], [4.259, 10.417, 15.076], [0.602, 6.386, 19.771], [5.875, 1.471, 23.829], [7.624, 3.971, 22.072], [5.871, 6.722, 23.837], [7.526, 2.782, 15.669], [3.952, 2.879, 18.232], [4.804, 6.528, 15.874], [9.489, 3.176, 16.421], [6.731, 9.575, 14.31], [9.428, 3.814, 18.424], [1.893, 5.08, 13.412], [4.548, 7.092, 12.495], [8.485, 0.838, 12.802], [0.429, 2.127, 15.321], [2.4, 8.943, 16.484], [7.531, 2.36, 18.042], [9.099, 1.344, 14.668], [2.029, 3.615, 15.654], [6.081, 5.02, 12.324], [7.624, 8.666, 15.857], [1.541, 7.615, 14.187], [5.733, 8.236, 16.553], [7.751, 6.685, 15.515], [6.084, 3.826, 16.411]]}, "structure_after_r2SCAN": {"cell_angstrom": [10.5, 10.5, 29.0], "elements": "Si Si O O O Si O Si Si O O Si O O Si O O O O O O Si O O Si Si Si Si O O O Si O O O O Si O Si O O O O O Si O O O Si O O Si O Si O O Si O O O Si O Si O O O O O Si O Si O Hf O Hf O O O O O O O O O Hf Hf Hf Hf O O O O O O O Hf Hf Hf O O O O O Hf Hf O O O O Hf O Hf O O O Hf O Hf Hf O Hf O O Hf O O O O Hf Hf Hf O Hf O O O O O Hf O Hf O O O Zr O Hg O O Zr O Hg Hg Zr O O O O Hg Zr O O O O", "tags": "11010011101110000100101101000010011000100000001101111100010111110011101111111111112121212122211211222122222122221212212212121221212111212111122211111111111111111111", "positions_angstrom": [[9.29, 6.911, 11.509], [5.723, 7.528, 9.418], [6.332, 1.3, 5.104], [1.098, 2.489, 17.586], [5.314, 8.679, 8.311], [4.929, 1.329, 5.958], [3.722, 8.652, 11.543], [8.576, 4.422, 10.352], [2.358, 2.139, 12.358], [9.841, 3.925, 6.831], [7.526, 3.81, 11.409], [5.926, 0.224, 13.827], [8.438, 6.538, 12.831], [1.359, 10.039, 5.35], [8.41, 9.022, 7.298], [3.289, 8.158, 5.531], [5.456, 6.79, 6.327], [8.68, 6.052, 10.308], [3.045, 9.826, 7.543], [9.927, 9.384, 6.869], [4.475, 6.52, 9.924], [8.284, 3.799, 7.293], [5.348, 0.16, 12.314], [2.026, 2.903, 10.981], [10.483, 0.13, 5.996], [1.063, 6.344, 13.236], [7.74, 1.018, 5.878], [6.879, 6.454, 7.022], [4.402, 2.863, 6.038], [0.426, 1.409, 6.866], [2.802, 0.627, 12.027], [3.821, 6.833, 6.31], [3.861, 0.31, 5.267], [4.064, 0.072, 17.45], [10.447, 6.062, 14.443], [8.003, 7.577, 6.693], [0.567, 2.962, 7.257], [3.082, 6.84, 7.788], [1.065, 3.842, 10.11], [7.867, 2.301, 6.865], [8.279, 9.181, 8.89], [9.19, 0.723, 5.124], [6.716, 6.516, 8.641], [3.444, 5.372, 5.683], [4.472, 10.071, 8.317], [1.948, 3.514, 6.683], [10.121, 4.082, 10.833], [4.253, 10.542, 9.857], [2.856, 9.693, 5.913], [0.35, 6.584, 11.834], [8.273, 4.324, 14.154], [3.343, 5.753, 8.968], [9.154, 8.471, 11.234], [8.769, 5.827, 14.258], [8.104, 3.951, 8.884], [0.556, 2.949, 8.875], [3.469, 4.04, 6.633], [1.142, 2.305, 13.389], [7.447, 10.14, 6.66], [4.559, 5.324, 17.582], [3.479, 10.433, 15.909], [3.633, 2.996, 13.018], [3.181, 4.222, 13.968], [7.948, 7.776, 17.937], [3.98, 4.497, 8.138], [5.157, 0.792, 7.491], [1.999, 5.18, 9.719], [6.547, 8.305, 10.604], [4.049, 10.238, 11.446], [7.414, 4.981, 6.597], [7.944, 9.241, 10.461], [7.956, 0.217, 11.077], [7.932, 6.355, 19.405], [9.944, 8.674, 16.026], [7.825, 1.236, 19.271], [4.588, 5.255, 13.953], [0.9, 10.275, 17.982], [9.684, 5.294, 19.691], [6.233, 7.831, 19.869], [6.667, 1.61, 14.172], [2.747, 0.102, 19.692], [9.684, 2.565, 19.712], [2.65, 9.522, 23.496], [6.131, 5.333, 19.581], [2.648, 2.838, 21.971], [2.722, 4.292, 17.488], [6.147, 8.086, 21.976], [9.693, 9.111, 18.195], [4.398, 6.683, 21.49], [6.165, 2.613, 19.731], [9.649, 9.518, 23.501], [7.897, 9.205, 21.684], [2.647, 1.462, 23.443], [9.73, 7.837, 19.808], [7.902, 10.092, 17.364], [4.4, 0.172, 23.068], [2.603, 9.14, 18.374], [1.174, 7.65, 15.809], [2.648, 6.712, 23.446], [0.898, 9.205, 21.681], [0.901, 6.684, 21.49], [9.449, 0.069, 19.512], [0.898, 3.955, 21.678], [6.148, 2.838, 21.971], [7.899, 0.171, 23.069], [2.646, 4.27, 23.497], [7.896, 6.685, 21.49], [0.792, 5.088, 17.757], [4.397, 1.434, 21.487], [7.898, 5.422, 23.07], [0.9, 1.433, 21.485], [9.648, 2.837, 21.97], [2.716, 5.307, 19.338], [6.149, 4.266, 23.5], [6.066, 0.139, 19.293], [4.398, 5.422, 23.072], [7.899, 1.433, 21.486], [6.203, 8.971, 18.21], [0.899, 5.421, 23.068], [9.649, 6.708, 23.444], [0.975, 1.34, 19.32], [4.398, 3.956, 21.683], [2.556, 7.797, 19.904], [9.648, 8.087, 21.975], [2.3, 0.911, 15.53], [4.401, 9.208, 21.679], [9.648, 1.457, 23.439], [0.987, 7.762, 17.884], [2.649, 8.088, 21.974], [4.3, 1.433, 19.303], [0.899, 0.172, 23.067], [4.363, 8.021, 18.173], [4.421, 6.421, 19.414], [7.957, 4.965, 17.891], [6.148, 9.516, 23.505], [2.47, 6.107, 16.182], [9.649, 4.268, 23.498], [2.582, 2.576, 19.851], [6.095, 3.928, 17.98], [4.651, 10.404, 14.809], [0.918, 6.361, 19.418], [6.149, 1.456, 23.438], [7.899, 3.956, 21.681], [6.145, 6.707, 23.446], [7.862, 2.749, 15.419], [4.232, 2.843, 17.882], [4.619, 6.973, 15.843], [9.785, 3.474, 16.046], [7.08, 9.57, 14.022], [9.68, 3.867, 18.08], [2.138, 5.147, 13.124], [4.192, 7.205, 12.822], [8.862, 0.687, 12.831], [0.756, 2.175, 15.391], [2.692, 8.958, 16.119], [7.929, 2.39, 17.635], [9.499, 1.239, 14.717], [2.576, 3.71, 15.375], [6.143, 4.508, 12.723], [7.895, 8.705, 15.631], [1.8, 7.642, 13.826], [5.973, 8.424, 16.218], [8.066, 6.744, 15.341], [6.286, 3.675, 16.043]]}, "run_times": ["melt and quench of 2 cells with the learned potential PET-MAD, 64 runs (164 atoms): 2,432 to 6,068 s each on 4 vCPUs (AMD EPYC, Intel Xeon).", "r²SCAN relaxation, 117 runs (164 atoms): 139 to 2,108 s each on 16 vCPUs (AMD EPYC, Intel Xeon).", "HSE06 single point, 2 runs (164 atoms): 415 to 482 s each on 16 vCPUs (AMD EPYC)."]}